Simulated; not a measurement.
{"formula": "C2H5O3Re", "space_group": "P2_1/c", "property": "Bader charges", "method": {"name": "r²SCAN+rVV10, with Bader's analysis of the density", "program": "our DFT code", "known_error": "In our tests on over 100 crystals, our DFT code's and VASP's mean charges of an element differed by 0.01 e in the median, and by about 0.3 e at most, in perchlorates, where our DFT code's match a calculation with all the electrons."}, "notes": ["Sites are numbered by element in the order of the structure's list, and are given only where an element's atoms differ by 0.05 e or more.", "A Bader charge is not an oxidation state: in a salt it's usually smaller, and in an alloy it also counts how the atoms share the space.", "Our own script averages the atoms' charges, and gives any maximum of the density on a bond between two like atoms of a non-metal or metalloid to those atoms.", "The values leave out spin–orbit coupling.", "The remaining notes are on the crystal's structure and ground state.", "In a crystal of molecules, the gap in r²SCAN+rVV10 was typically 35 to 45% narrower than by G₀W₀ in our tests."], "values": {"mean_charges_e": {"Re": 2.65, "H": 0.06, "C": -0.2, "O": -0.85}, "charges_of_unlike_sites_e": {"H1": 0.03, "H2": 0.03, "H3": 0.06, "H4": 0.08, "H5": 0.11, "C1": -0.02, "C2": -0.39}, "mean_basin_volumes_Å3": {"Re": 12.4, "H": 6.2, "C": 10.4, "O": 16.9}}, "structure": {"cell": {"a": 6.302, "b": 4.914, "c": 15.461, "beta": 106.46}, "sites": [["Re", "4e", 0.1876, 0.1959, 0.1869], ["H", "4e", 0.091, 0.239, 0.477], ["H", "4e", 0.273, -0.0204, 0.0046], ["H", "4e", 0.3527, 0.221, 0.4594], ["H", "4e", 0.3612, 0.5391, 0.1015], ["H", "4e", 0.4664, 0.7515, 0.8697], ["C", "4e", 0.2636, 0.2013, 0.0053], ["C", "4e", 0.3629, 0.1836, 0.5998], ["O", "4e", 0.0723, 0.6764, 0.8566], ["O", "4e", 0.1902, 0.6508, 0.6824], ["O", "4e", 0.3204, 0.1798, 0.791]], "relaxed_in": "r²SCAN+rVV10", "starting_structure": "a measured one from the Crystallography Open Database"}, "ground_state": {"method": "r²SCAN+rVV10", "program": "our DFT code", "energy_above_hull_meV_per_atom": 213, "magnetic_order": "none"}, "notes_on_the_results": {"notes": ["The remaining notes are on the crystal's structure and ground state.", "Its volume ends 6% smaller than in the measured structure from which it began. The calculation leaves out thermal and zero-point expansion."]}, "run_times": {"this_property": ["Our DFT code, r²SCAN+rVV10 single point with Bader charges (44 atoms, 80 k-points): 22 s on 16 vCPUs (AMD EPYC)."]}}